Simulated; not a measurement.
{"formula": "MgHg3Te4", "space_group": "P-43m", "property": "point defect", "of": {"defect": "N on Te's site"}, "method": {"name": "r²SCAN+rVV10 supercell at one k-point, searched from several starting structures in PBEsol, corrected for its size, and set against HSE06's band edges", "program": "VASP 6.6.1, with our DFT code for the band edges and the permittivity, and pydefect 0.10.1 for the correction", "known_error": "Twenty-four acceptors' levels were 0.26 eV from measured ones on average, and mostly too deep; formation energies were 0.5 eV off for Schottky and Frenkel pairs, nearly all in halides, and a like calculation of neutral oxygen vacancies was 0.8 eV off."}, "notes": ["Charges from +3 to −1 were calculated, in a supercell of 48 atoms whose images lie 11.3 Å apart. There, at one mean-value k-point, away from Γ, VASP relaxed 15 defect structures with PBEsol, and then, with r²SCAN+rVV10, the best at each charge that the defect held. A relaxation stops, often at its first step in the second functional, once it is predicted to gain under 4 meV more in the first or 8 meV in the second, and that gain is counted. One that runs out of steps may have up to 50 meV left. The size correction (after Kumagai and Oba) uses a static permittivity of 16.8, from our DFT code's perturbation theory with r²SCAN. That functional gives this crystal a direct gap of only 0.40 eV, so the permittivity is a rough one, from a coarse k-mesh that avoids the points of high symmetry.", "Only the nearest neighbours are listed, so longer bonds may be left out.", "The remaining notes are on the crystal's structure and ground state.", "The ground state's two gaps alone don't show whether spin–orbit coupling has inverted the bands.", "With spin–orbit coupling a gap in r²SCAN+rVV10 is usually too narrow, unless the bands are inverted, so it needn't be nearer the real one than the gap without."], "caution": "Some of these results are doubtful; see the notes after them.", "values": {"stable_charges": null, "transition_levels": null, "formation_energy_with_fermi_level_at_valence_band_top_eV": null, "formation_energy_with_fermi_level_in_mid_gap_eV": null}, "structure": {"cell": {"a": 6.504}, "sites": [["Mg", "1a", 0, 0, 0], ["Hg", "3c", 0, 0.5, 0.5], ["Te", "4e", 0.2473, 0.2473, 0.2473]], "relaxed_in": "r²SCAN+rVV10", "starting_structure": "a calculated one, made by putting other elements into a structure from the Materials Project or the Crystallography Open Database and relaxing it with the learned potential PET-OMat"}, "ground_state": {"method": "r²SCAN+rVV10", "program": "our DFT code", "energy_above_hull_meV_per_atom": 13, "magnetic_order": "none"}, "notes_on_the_results": {"notes": ["The band edges are HSE06's, by our DFT code, 0.8 eV apart. Aligned by the mean electrostatic potential, HSE06's valence-band top lies 0.21 eV below r²SCAN+rVV10's, and its conduction-band bottom 0.19 eV above r²SCAN+rVV10's, whose gap is 0.36 eV with the supercell's settings. These values leave out spin–orbit coupling, which narrows the ground state's gap by 0.24 eV. Unless it is said below, a deep level stays put while those edges move, so its depth changes by that edge's shift.", "The defect's levels aren't settled, since at a charge of +3 the whole cell rearranged. Started from the same rearrangement, the perfect supercell gains nothing that matters in PBEsol, so the rearrangement is the defect's own, and reaches too far for this cell.", "The study goes on without counting those runs of the defect, so none of the numbers below is settled. That leaves no calculated state at a charge of +3, though one there may be stable. It may lie far lower, so any formation energy below may be far too high, and any charge beyond those that were calculated is a guess. As the Fermi level rises through the gap, the defect's charge goes from 0 to −1. (0/−1) is shallow: no deeper state of its hole was found, and a hydrogen-like model with a calculated band mass of 0.51 free-electron masses binds it by roughly 0.025 eV.", "At a charge of −1, it has 1 Mg at 2.04 Å and 3 Hg at 2.23 Å, where Te had 1 Mg at 2.79 Å and 3 Hg at 2.83 Å.", "Formation energy, not settled: 3.57 eV with the Fermi level in mid-gap (3.93 eV at the valence-band top and 3.19 eV at the conduction-band bottom), under the conditions of growth that favour the defect most, with chemical potentials, counted from the elements at 0 K, of −1.03 eV for N and −0.32 eV for Te, in equilibrium with elemental Hg, N₂ gas at 1000 K and 1 bar and solid HgTe from the Materials Project. These energies put the crystal 13 meV per atom above its competing phases of other formulas, which is within the functional's error, so it is taken as level with them, which narrows the chemical potentials' range or fixes them.", "At a charge of +3 at least one starting structure didn't settle, or rearranged the whole cell, and is left out.", "These further numbers aren't settled. A state at a charge of +3 isn't counted, since the whole cell rearranged. If it is counted, then by r²SCAN+rVV10's own states, at +3, +2, +1, 0 and −1, (+3/−1) lies 0.02 eV above the valence-band top.", "Another form of this crystal is 1 meV per atom lower, so this one may be unstable to a distortion that this supercell can't hold.", "The remaining notes are on the crystal's structure and ground state.", "In r²SCAN+rVV10, a gap as narrow as this crystal's is often half the real one, or less."]}, "run_times": {"this_property": ["Our DFT code, r²SCAN single point, 2 runs (8 atoms): 5 s (32 k-points) and 10 s (128 k-points) on 4 vCPUs (Intel Xeon 6975P-C).", "Our DFT code, r²SCAN single point with band energies, 3 runs (8 atoms, 5×5×5 k-mesh): from 7 s (bands at 4 k-points) to 26 s (bands at 36 k-points) on 4 vCPUs, summing to 45 s.", "Our DFT code, HSE06 single point with band energies (8 atoms, 54 k-points, bands at 1 k-point): 41 s on 16 vCPUs (AMD EPYC).", "Our DFT code, r²SCAN DFPT permittivity and Born charges with their ground state (8 atoms, 32 k-points): 5.0 min on 4 vCPUs (Intel Xeon 6975P-C).", "Our DFT code, r²SCAN DFPT Γ-point phonons with their ground state (8 atoms, 32 k-points): 13 min on 4 vCPUs (Intel Xeon 6975P-C).", "pydefect, finite-size charge corrections, 16 runs: 2 to 3 s each on 4 vCPUs (AMD EPYC), summing to 45 s.", "Its runs, timed or not, include those on the perfect crystal, and any on an element, but not those behind its hull of competing phases."]}}